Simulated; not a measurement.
{"formula": "Tl2CuSnS4", "space_group": "I-4", "property": "magnetic ground state among collinear orders", "method": {"name": "r²SCAN+rVV10", "program": "dft", "known_error": "On insulators without a U in our tests, it told rightly whether a magnet has a net moment or is an antiferromagnet in 124 of 135, missed measured ordered moments by 0.4 μB on average, and gave an order to 9 of 22 that really have none. Its competing phases and elements may have used any of our builds. Put on one zero, their energies agreed within 0.13 meV per atom in nine of ten, but about one magnetic run in fifty ended in another state."}, "notes": ["The moments are spins alone, and a site's is that within a sphere whose radius is about 0.4 of its atom's shortest bond.", "The values with spin–orbit coupling rest on a further run, with no atom moved and the spins started along c. All the others leave it out.", "Without a U, the gap in r²SCAN+rVV10 of a compound with moments on an open d shell can be several times too narrow."], "caution": "Some of these results are doubtful; see the notes after them.", "values": {"magnetic_order": "antiferromagnetic", "kind_of_order_is_decided_in_this_method": false, "net_moment_μB_per_formula_unit": 0.0, "site_moments_μB": {"Cu": [0.35, -0.35], "S": [0.08, -0.08, 0.05, -0.05]}, "with_spin_orbit": {"sizes_of_spin_moments_μB": {"Cu": 0.35}}, "without_it_on_the_same_k_points": {"sizes_of_spin_moments_μB": {"Cu": 0.35}}, "list_of_orders": [{"order": "the ground state's order (spins opposed in half of the Cu–Cu pairs at 6.35 Å and half at 7.15 Å)", "energy_meV_per_magnetic_atom": -0.6}, {"order": "parallel spins", "energy_meV_per_magnetic_atom": 0}, {"order": "spins opposed in half of the Cu–Cu pairs at 6.35 Å and none at 7.15 Å", "energy_meV_per_magnetic_atom": 3.2}, {"order": "spins opposed in half of the Cu–Cu pairs at 6.35 Å and all at 7.15 Å", "energy_meV_per_magnetic_atom": 5.3}, {"order": "spins opposed in all of the Cu–Cu pairs at 6.35 Å and none at 7.15 Å", "energy_meV_per_magnetic_atom": 8.3}]}, "structure": {"cell": {"a": 7.154, "c": 7.685}, "sites": [["Tl", "2a", 0, 0, 0], ["Tl", "2c", 0, 0.5, 0.25], ["Cu", "2b", 0, 0, 0.5], ["Sn", "2d", 0, 0.5, 0.75], ["S", "8g", 0.1613, 0.2534, 0.5954]], "relaxed_in": "r²SCAN+rVV10", "starting_structure": "a calculated one from the Alexandria database"}, "ground_state": {"method": "r²SCAN+rVV10", "program": "dft", "energy_above_hull_meV_per_atom": 55}, "notes_on_the_results": {"notes": ["By their coarse meshes of k-points, the list's energies can be several meV off.", "The magnetic order is undecided, since the lowest states are too close to rank with confidence. One of them has a net moment of 1.0 μB per formula unit, and the values are for another. Spins are opposed in half of the Cu–Cu pairs at 6.35 Å and in half at 7.15 Å. The spins form alternating (101) layers, 5.2 Å apart.", "This is the lowest state found from six collinear starts. The list's distances and energies, per Cu, are from rougher runs with fewer k-points, on the structure relaxed from parallel spins. With the two compared states relaxed and with the full k-points, this state lies 0.4 meV per Cu below parallel spins. The gap depends on the order: in r²SCAN+rVV10 and on the same k-points, another state, with a net moment of 1.0 μB per formula unit, has a gap that is 0.17 eV narrower. The list leaves out the state without moments, which lies at +102."]}}